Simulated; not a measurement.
{"formula": "C15H13Cl2N3O5", "space_group": "Cc", "property": "relaxed structure and formation energy", "method": {"name": "r²SCAN+rVV10", "program": "dft", "known_error": "On molecular and organic crystals with hydrogen in our tests, none with a Hubbard U, it put 14 formation energies 0.1 eV per atom below their measured enthalpies, and made volumes 5% too small, on average. Its competing phases and elements may have used any of our builds. Put on one zero, their energies agreed within 0.13 meV per atom in nine of ten, but about one magnetic run in fifty ended in another state."}, "notes": ["The hull is built from a list of measured and predicted phases of these elements, in the same method. Most of those were relaxed by a learned potential and then loosely by DFT, which in a few left the potential's cell as it was.", "The formation energy leaves out zero-point energy, which matters with so much hydrogen.", "The cohesive energy is relative to free atoms, and not to free molecules.", "An organic compound can lie far above the hull and still keep, since its bonds change only over high barriers.", "The groups are judged by their atoms' distances, and leave out bonds to metals.", "A label such as C1 counts that element's sites, in the structure's order.", "The formation energy is relative to graphite, H₂ molecules, O₂ molecules, N₂ molecules and Cl₂ molecules.", "Our list of phases has no other structure of this formula, so none was compared.", "In a crystal of molecules, the gap in r²SCAN+rVV10 was typically 35 to 45% narrower than by G₀W₀ in our tests."], "values": {"formation_energy_eV_per_atom": -0.241, "energy_above_hull_meV_per_atom": 345, "cohesive_energy_eV_per_atom": 4.91, "band_gap_eV": 2.54, "gap_is_direct": true, "least_direct_gap_eV": 2.54, "density_g_per_cm3": 1.68, "volume_Å3_per_atom": 10.03, "magnetic_order": "none", "covalent_groups_of_non_metals_per_formula_unit": {"C15H13Cl2N3O5": 1}, "dimensions_of_bonding": 0, "is_polar": true, "nearest_neighbours_Å": {"C–H": 1.08, "C–O": 1.22, "O–N": 1.22, "C–C": 1.36, "C–N": 1.36, "C–Cl": 1.73}, "neighbours": {"C1 and C3": "3 H at 1.08 to 1.09 Å and 1 N at 1.46 Å", "C2": "2 H at 1.08 and 1.09 Å (109° apart), 1 O at 1.45 Å and 1 C at 1.50 Å (O–C–C 112°)", "C4 and C15": "1 O at 1.24 to 1.33 Å, 1 N at 1.36 to 1.39 Å and 1 C at 1.36 to 1.43 Å", "C5 and C11": "2 C at 1.39 to 1.40 Å (122° apart) and 1 Cl at 1.73 to 1.74 Å", "C6, C12 and C13": "1 H at 1.08 to 1.09 Å and 2 C at 1.39 Å (C–C–C 118 to 122°)", "C7": "1 O at 1.22 Å and 2 N at 1.38 and 1.39 Å", "C8": "1 H at 1.09 Å and 3 C (1 at 1.50, 1 at 1.51 and 1 at 1.53 Å)", "C9 and C10": "3 C at 1.36 to 1.51 Å", "C14": "1 H at 1.09 Å, 2 C at 1.50 and 1.53 Å and 1 N at 1.53 Å", "H1, H2, H3, H4, H5, H6, H7, H8, H9, H10, H11, H12 and H13": "1 C at 1.08 to 1.09 Å", "O1": "2 C at 1.33 and 1.45 Å (116° apart)", "O2 and O4": "1 C at 1.22 to 1.24 Å", "O3 and O5": "1 N at 1.22 Å", "N1 and N3": "3 C at 1.36 to 1.46 Å", "N2": "2 O at 1.22 Å (125° apart) and 1 C at 1.53 Å", "Cl1 and Cl2": "1 C at 1.73 to 1.74 Å"}, "lowest_mixture_of_other_formulas": [{"formula": "C", "share_of_atoms": 0.342}, {"formula": "NH4Cl", "space_group": "P-43m", "share_of_atoms": 0.316, "formation_energy_eV_per_atom": -0.706, "structure_is_from": "the Materials Project"}, {"formula": "NH4HCO3", "space_group": "Pccn", "share_of_atoms": 0.263, "formation_energy_eV_per_atom": -0.965, "structure_is_from": "the Materials Project"}, {"formula": "CO2", "space_group": "Pa-3", "share_of_atoms": 0.079, "formation_energy_eV_per_atom": -1.384, "structure_is_from": "the Materials Project"}], "energy_above_that_mixture_meV_per_atom": 345}, "structure": {"cell": {"a": 9.93, "b": 20.905, "c": 7.343, "beta": 91.22}, "sites": [["C", "4a", 0, 0.0125, 0], ["C", "4a", 0.0208, 0.1884, 0.7683], ["C", "4a", 0.0708, 0.4299, 0.7703], ["C", "4a", 0.1792, 0.3561, 0.5647], ["C", "4a", 0.26, 0.1614, 0.3999], ["C", "4a", 0.2689, 0.1071, 0.5081], ["C", "4a", 0.2814, 0.4609, 0.6286], ["C", "4a", 0.2855, 0.2805, 0.3443], ["C", "4a", 0.2897, 0.3414, 0.4514], ["C", "4a", 0.3059, 0.2211, 0.4597], ["C", "4a", 0.3292, 0.1126, 0.6794], ["C", "4a", 0.3688, 0.2237, 0.6311], ["C", "4a", 0.3819, 0.1702, 0.7418], ["C", "4a", 0.391, 0.2835, 0.1965], ["C", "4a", 0.3931, 0.3841, 0.4406], ["H", "4a", 0.0161, 0.007, 0.855], ["H", "4a", 0.0611, 0.2198, 0.8752], ["H", "4a", 0.0635, 0.3921, 0.8714], ["H", "4a", 0.0929, 0.0294, 0.0657], ["H", "4a", 0.0946, 0.1832, 0.6628], ["H", "4a", 0.0912, 0.4756, 0.8348], ["H", "4a", 0.1864, 0.2764, 0.2774], ["H", "4a", 0.2284, 0.0621, 0.4598], ["H", "4a", 0.4064, 0.2695, 0.6801], ["H", "4a", 0.4128, 0.2362, 0.1419], ["H", "4a", 0.432, 0.1729, 0.8741], ["H", "4a", 0.4688, 0.4673, 0.0577], ["H", "4a", 0.477, 0.0679, 0.1909], ["O", "4a", 0.0032, 0.1248, 0.8427], ["O", "4a", 0.0828, 0.3198, 0.5872], ["O", "4a", 0.2211, 0.3112, 0.9832], ["O", "4a", 0.2749, 0.4855, 0.1938], ["O", "4a", 0.4166, 0.3544, 0.949], ["N", "4a", 0.1823, 0.4154, 0.651], ["N", "4a", 0.3378, 0.3205, 0.0306], ["N", "4a", 0.3918, 0.4415, 0.5286], ["Cl", "4a", 0.1869, 0.153, 0.1842], ["Cl", "4a", 0.3368, 0.0459, 0.8193]], "relaxed_in": "r²SCAN+rVV10", "before_relaxation": {"source": "a measured one from the Crystallography Open Database", "space_group": "Cc", "cell": {"a": 10.132, "b": 20.982, "c": 7.485, "beta": 91.65}, "sites": [["C", "4a", 0, 0.0136, 0], ["C", "4a", 0.0184, 0.1897, 0.7652], ["C", "4a", 0.0761, 0.4319, 0.7522], ["C", "4a", 0.1815, 0.356, 0.5521], ["C", "4a", 0.2603, 0.161, 0.3954], ["C", "4a", 0.2695, 0.1071, 0.5031], ["C", "4a", 0.285, 0.4592, 0.6197], ["C", "4a", 0.2861, 0.2797, 0.3369], ["C", "4a", 0.2911, 0.3408, 0.4417], ["C", "4a", 0.3064, 0.2205, 0.4531], ["C", "4a", 0.3287, 0.1133, 0.6708], ["C", "4a", 0.3681, 0.2237, 0.6208], ["C", "4a", 0.3808, 0.1703, 0.7319], ["C", "4a", 0.3906, 0.2822, 0.1928], ["C", "4a", 0.3923, 0.3828, 0.4335], ["H", "4a", 0.0142, 0.0067, 0.8725], ["H", "4a", 0.0552, 0.2178, 0.8603], ["H", "4a", 0.0611, 0.3972, 0.837], ["H", "4a", 0.0813, 0.0299, 0.0574], ["H", "4a", 0.0827, 0.1879, 0.6682], ["H", "4a", 0.0979, 0.471, 0.818], ["H", "4a", 0.1972, 0.2766, 0.2759], ["H", "4a", 0.2362, 0.0672, 0.4626], ["H", "4a", 0.4027, 0.2634, 0.6615], ["H", "4a", 0.4086, 0.2376, 0.1537], ["H", "4a", 0.4241, 0.1732, 0.8459], ["H", "4a", 0.4758, 0.4731, 0.0558], ["H", "4a", 0.4959, 0.0613, 0.1782], ["O", "4a", 0.0014, 0.1261, 0.8373], ["O", "4a", 0.0871, 0.3197, 0.571], ["O", "4a", 0.2237, 0.3143, 0.9864], ["O", "4a", 0.2807, 0.4878, 0.1871], ["O", "4a", 0.419, 0.3501, 0.9452], ["N", "4a", 0.1858, 0.4149, 0.6373], ["N", "4a", 0.3399, 0.3198, 0.0298], ["N", "4a", 0.3929, 0.4399, 0.5217], ["Cl", "4a", 0.1873, 0.1522, 0.1834], ["Cl", "4a", 0.3364, 0.0469, 0.8107]]}}, "measured": ["Measured at 128 K: a = 10.132 Å, b = 20.982 Å, c = 7.485 Å and β = 91.65° (Zhang et al., The Journal of organic chemistry, 2017; COD 4033208). The relaxed volume is 4.2% smaller. In the measured cell, the relaxed fractional coordinates put every atom but H within 0.11 Å of its measured place, and every H within 0.24 Å. A measured place of H is often rough, above all where it was found with X-rays, which hardly see H and put it too near the atom that it is bonded to."], "notes_on_the_results": {"notes": ["DFT reaches this structure both by itself and after a learned potential has taken the relaxation's first steps. No distortion of lower symmetry was looked for, except any that an order of spins or orbitals brings, so the crystal may be unstable against one.", "The strongest bonds, judged by their lengths, form separate C₁₅H₁₃O₅N₃Cl₂ groups, and the shortest contact between those is H–O at 2.10 Å. Between atoms other than H it is O–N at 2.85 Å.", "No moments survive from a start with parallel spins.", "The band gap is direct, at Γ."]}, "run_times": {"relaxation_and_ground_state": ["The learned potential PET-MAD, first guess at the structure, which DFT may not use (76 atoms): 64 s on 4 vCPUs (AMD EPYC).", "r²SCAN+rVV10 single point, 2 runs (76 atoms, spin-polarised): 32 s (16 k-points) and 57 s (12 k-points) on 16 vCPUs (Intel Xeon).", "r²SCAN+rVV10 relaxation, 3 runs (76 atoms): from 27 s (48 k-points, 2 steps) to 62 s (12 k-points, 13 steps) on 16 vCPUs, summing to 2.4 min.", "r²SCAN+rVV10 single point with band energies, 2 runs (76 atoms, 16 k-points): 39 s (bands at 5 k-points) and 77 s (bands at 44 k-points) on 16 vCPUs (Intel Xeon).", "Together these used 97 vCPU-minutes."]}}